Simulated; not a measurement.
{"property": "binding energies and charge levels of a defect pair", "host": "β-Ga₂O₃", "formula": "Ga2O3", "space_group": "C2/m", "defect": "Ge on a site of Ga next to Ge on a site of Ga", "symbol": "Ge_Ga–Ge_Ga", "method": "The defects' values and the gaps are calculated by DFT, and not measured. The main ones are the hybrid HSE06's, with PBE0's and r²SCAN's beside them where those were obtained. The program is the DFT code, a plane-wave PAW code, at 420 eV, with one mean-value k-point in each supercell. In every functional the cell is held at r²SCAN's lattice, and the host's sites and the distances between them are r²SCAN's. At each charge r²SCAN relaxed many starts in the small cell (sites, bonds made or broken, spins and random moves), and the best of those in the main cell. HSE06 then relaxed the best few at the charges that might be stable, with further starts where a carrier might settle on one atom. PBE0, whose gap is wider, relaxed HSE06's lowest states again. Charged cells have Kumagai and Oba's correction (Phys. Rev. B 89, 195205), by our own code, with the static permittivity. Band edges are the perfect crystal's in the same functional, a hybrid's from a coarse mesh plus r²SCAN's change to a fine one, and they aren't shifted to the measured gap. As a check of the size, r²SCAN's lowest structures were relaxed again in the large cell. There is no spin–orbit coupling, dispersion term or vibrational energy. Each run's spin is collinear and fixed. Open shells with no net spin were tried only on dangling bonds in a covalent crystal, or where some moments had turned over by themselves. Holes on separate anions were mostly tried only with parallel spins, so their net spin is undecided.", "known_error": "Against 60 measured levels of pairs, most of them in Si and none a deep one in an oxide, this method's HSE06 missed by 0.09 eV on average and by at most 0.42, so close levels or spins may be in the wrong order, and 14 of the 60 came out metastable or at or beyond a band's edge. Against 18 measured binding energies HSE06 missed by 0.21 eV on average and by at most 0.74, nearly always binding too strongly. Other functionals' values weren't checked against measurements. Levels in wide-gap oxides and nitrides are probably less sure, since they move with the share of exact exchange. The large cell moved about 95% of r²SCAN's levels and bindings by 0.09 eV or less, though it tends to move a layered host's further. Searching 61 defects again, with three times the random moves, found a lower state in HSE06 for 5 of them, by 0.2 to 0.5 eV, and at 7 of 183 stable charges.", "definitions": "The two parts are nearest neighbours of their kinds of site, and an interstitial lies beside its partner or on an atom beside it. A binding energy is the separate parts' energy less the pair's, so it's positive where they attract. At a fixed charge the parts share it in the cheapest way that their counted states allow, which may leave a hole (h⁺) or an electron (e⁻) to the crystal. At a given Fermi level each has its own stable charge, and electrons come and go at that level. A neutral defect is the lowest of its neutral state and its charged ones with their carriers given to the crystal, at the band's edge or self-trapped. Each charge has the lowest sites, shape and spin that were found for it, so a level may join states on unlike sites. Levels are thermodynamic. Stable charges, structures and unlabelled values are HSE06's. A level at or just beyond an edge is of a localised state, and may lie inside the real gap, above all where HSE06's is too narrow. Another functional's values are for the same charges, from its own valence band, and may lie outside its own gap. They're left out where no such state was obtained in it, or its lowest isn't counted. A state isn't counted if a carrier has over 30% of its weight spread on the far half of the atoms, so shallow, hydrogen-like levels are missing, and such a donor or acceptor shows as charged across the gap. Nor is one in which the host breaks down at an extreme charge, by joining its anions with more holes than the parts bring or by further atoms leaving their sites, though most that have a milder charge's shape do count, as do most pairs with v_O at +2. Such states weren't searched in full. A state's energy is its cell's less the perfect cell's, with its electrons exchanged at the valence band's top and no reservoir for its atoms. Its nearest atoms are in Å from its middle. An atom's moment is the spin in its share of the cell, which can be a neighbour's dangling bond's. A small v is a vacancy.", "band_gap_eV": {"HSE06": 4.18, "PBE0": 4.9, "r2SCAN": 3.03}, "binding_energies": {"at_fixed_charge": [{"reaction": "Ge_Ga(+1) + Ge_Ga(+1) → Ge_Ga–Ge_Ga(+2)", "binding_eV": {"HSE06": -0.34, "PBE0": -0.34, "r2SCAN": -0.33, "r2SCAN_in_the_large_cell": -0.32}}], "by_fermi_level_in_HSE06": [{"fermi_level": "the host's own trapped hole's", "reaction": "Ge_Ga(+1) + Ge_Ga(+1) → Ge_Ga–Ge_Ga(+2)", "binding_eV": {"HSE06": -0.34}}, {"fermi_level": "mid-gap", "reaction": "Ge_Ga(+1) + Ge_Ga(+1) → Ge_Ga–Ge_Ga(+2)", "binding_eV": {"HSE06": -0.34}}, {"fermi_level": "the conduction band's bottom", "reaction": "Ge_Ga(+1) + Ge_Ga(+1) → Ge_Ga–Ge_Ga(+2)", "binding_eV": {"HSE06": -0.34}}], "between_neutral_defects_in_HSE06": {"binding_eV": {"HSE06": -0.34}, "with_their_carriers_in_the_crystal": ["Ge_Ga–Ge_Ga(+2)", "Ge_Ga(+1)"]}, "further_apart_in_r2SCAN": {"charge": 2, "about": "Some pairings beyond nearest neighbours, on the nearest pair's kinds of site, each relaxed once at its spin, with no search. A negative energy means that it's bound more strongly.", "pairings": [{"sites_apart_Å": 4.34, "energy_above_the_nearest_pair_eV": {"r2SCAN": -0.09}}]}}, "stable_charges_in_HSE06": [2], "charge_transition_levels": [], "levels_at_or_just_beyond_an_edge_in_HSE06": [{"transition": "(+2/0)", "above_valence_band_eV": {"HSE06": 4.25, "PBE0": 4.65, "r2SCAN": 3.32, "r2SCAN_in_the_large_cell": 3.31}, "below_conduction_band_in_HSE06_eV": -0.07, "below_conduction_band_in_PBE0_eV": 0.25}], "parts_alone": {"Ge_Ga": {"stable_charges_in_HSE06": [1], "charge_transition_levels": []}}, "states": [{"method": "HSE06", "charge": 2, "stable_for_fermi_levels_eV": [0.0, 4.18], "net_spin_μB": 0, "structure": "One Ge lies on a 4-fold site of Ga, with 4 O at 1.75 to 1.78 Å. One Ge lies on a 4-fold site of Ga, with 4 O at 1.75 to 1.78 Å. Those two atoms are 3.63 Å apart.", "energy_eV": {"HSE06": -1028.665}, "of_which_Kumagai_Oba_correction_eV": 0.645, "nearest_atoms": ["Ge -0.70 0.00 -1.67", "Ge 0.70 0.00 1.67", "O 1.15 0.00 3.36", "O -1.15 0.00 -3.36", "O 0.24 -1.47 -1.38", "O 0.24 1.46 -1.37", "O -0.24 -1.46 1.37", "O -0.24 1.47 1.38", "O -1.98 0.00 -0.44", "O 1.98 0.00 0.44"], "next_state_found": {"method": "HSE06", "higher_by_eV": {"HSE06": 0.17}, "net_spin_μB": 0, "structure": "One Ge lies on a 6-fold site of Ga, with 6 O at 1.86 to 1.98 Å. One Ge lies on a 4-fold site of Ga, with 4 O at 1.75 to 1.79 Å. Those two atoms are 3.32 Å apart."}}, {"method": "HSE06", "charge": 0, "stable_for_fermi_levels_eV": null, "net_spin_μB": 0, "structure": "One Ge lies 0.33 Å from a 4-fold site of Ga, with 4 O at 1.83 to 1.91 Å and 1 Ge at 2.42 Å. One Ge lies 0.33 Å from a 4-fold site of Ga, with 4 O at 1.83 to 1.91 Å and 1 Ge at 2.42 Å. Those two atoms are 2.42 Å apart.", "energy_eV": {"HSE06": -1020.158}, "of_which_Kumagai_Oba_correction_eV": 0}], "search": {"charges_tried": [-2, -1, 0, 1, 2], "r2SCAN_relaxations_in_the_small_cell": 372, "r2SCAN_relaxations_in_the_main_cell": 29, "HSE06_relaxations": 7}, "host_crystal": {"lattice": "relaxed in r²SCAN", "primitive_cell_Å": ["0.0000 3.0389 0.0000", "-1.3883 0.0000 5.6397", "6.1273 -1.5195 0.0024"], "atoms_Å": ["Ga 0.7000 0.0000 1.6630", "Ga 4.0390 1.5195 3.9792", "Ga 3.9246 0.0000 1.0480", "Ga 0.8144 1.5195 4.5941", "O 1.1667 0.0000 3.4363", "O 3.5723 1.5195 2.2059", "O 2.0360 0.0000 0.3591", "O 2.7030 1.5195 5.2830", "O 5.0319 0.0000 4.2674", "O -0.2929 1.5195 1.3748"], "static_permittivity_in_r2SCAN_xx_yy_zz": [10.2, 10.4, 12.2], "supercells": {"small": {"atoms": 80, "nearest_image_Å": 9.5}, "main": {"atoms": 170, "nearest_image_Å": 12.6, "matrix": [[-2, -2, -1], [-4, 1, 0], [1, -1, -2]], "k_point": [0.23, -0.188, -0.083]}, "large": {"atoms": 340, "nearest_image_Å": 16.3}}}, "notes_on_the_results": {"notes_with_values_in_HSE06_unless_they_name_another_method": ["In HSE06 the host traps a hole by itself, 0.24 eV from the band's edge, so a further one that a defect holds no more than 0.05 eV deeper isn't counted."]}, "run_times": ["search of many r²SCAN relaxations, four at a time, in the small cell, 7 runs (80 atoms): 972 to 2,092 s each on 16 vCPUs (AMD EPYC).", "r²SCAN relaxation, in the main cell, 31 runs: 52 to 379 s each on 8 vCPUs (AMD EPYC, Intel Xeon).", "HSE06 band edges, in the primitive cell (10 atoms): 16 s on 32 vCPUs (AMD EPYC).", "r²SCAN band edges, in the primitive cell, 2 runs (10 atoms): 4 to 44 s each on 32 vCPUs (AMD EPYC).", "HSE06 relaxation, in the main cell, 8 runs: 6 to 16 s each on one H100.", "r²SCAN relaxation, in the large cell: 58 s on 32 vCPUs (AMD EPYC).", "r²SCAN relaxation, in the large cell, 2 runs: 6 to 7 s each on one H100.", "PBE0 relaxation, in the main cell, 3 runs: 6 to 7 s each on one H100.", "PBE0 band edges, in the primitive cell (10 atoms): 13 s on 32 vCPUs (AMD EPYC)."]}